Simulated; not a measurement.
{"fragment": "Co(Me-amd)2", "formula": "CoC8H18N4", "abbreviations": {"Me-amd": "N,N'-dimethylacetamidinate, C4H9N2"}, "face": "CoSi₂(111)", "about": "Part of a network of reactions for the thermal atomic layer deposition of CoSi2 on itself. The slab was cut from the crystal at rev-vdW-DF2's lattice (a = 5.349 Å), and is 10.7 Å thick, with its lowest 50% of atoms held and Si outermost. In rev-vdW-DF2 it had the lowest surface energy of 18 endings of 9 low-index faces that aren't polar, each in its smallest cell, at chemical potentials midway between those of the film's equilibria with its two neighbouring solids. In rev-vdW-DF2's tests of this slab with Cl, CO and an adatom, a finer k-mesh than the energies' moved an energy of adsorption by up to 0.02 eV (1.6%), a wider cell (where the site was the same) by 0.01 eV (1.2%), and more held layers by 0.09 eV (7.5%), where the percentages are of those energies' mean size.", "method": "Plane-wave PAW DFT. rev-vdW-DF2 made the structures and vibrations, from starts that learned potentials proposed, and r²SCAN+rVV10, optB88-vdW and RPBE are single points on those structures. optB88-vdW is close kin to rev-vdW-DF2, so their agreement shows little, and RPBE has no dispersion, so it binds large fragments too weakly. A star marks what is adsorbed. Each fragment is alone in its cell on a clean face, where a film that grows is crowded and rough. Energies are electronic, with no zero-point energy unless they say so. The slab is Co48Si96, with its lowest 72 atoms held, in a cell of 1.49 nm² by 27.5 Å, with a dipole correction. Its k-mesh is 2×2 shifted for structures and 3×3 shifted for energies, which are extrapolated from a Gaussian smearing of 0.2 eV. Each energy had a search for lower electronic states. rev-vdW-DF2's also tested for a magnet, and the other methods have spin only where it found one. Free molecules and solids were relaxed in rev-vdW-DF2 too, in cells and meshes of their own, and each method has one cutoff for them and the slab. Atoms count as bonded within 1.22 times the sum of their covalent radii plus 0.1 Å, and hollows of different stacking aren't told apart. Wavenumbers are with the slab held still, so by the reduced mass the stretch of a bond to one of its atoms is too low, by up to about half where that atom is much the lighter.", "search": "The learned potential PET-MAD relaxed 64 starts, which were made by bringing the free molecule down onto the face, and as that could put its centre on the slab, 48 more that were docked. It then tried 32 changes to the lowest. Another learned potential relaxed 96 more starts. DFT relaxed 2 of the proposed structures.", "known_errors": ["Against 9 binding energies of H, O and small molecules on Ru, Rh and Ir, derived from measurements, the mean absolute error was 0.33 eV (29% of the mean size) in rev-vdW-DF2, 0.49 (43%) in r²SCAN+rVV10, 0.33 (29%) in optB88-vdW and 0.29 (25%) in RPBE. In rev-vdW-DF2, all of them were too strong. RPBE's error is mostly that of NH₃ and two alkanes, which it binds too weakly or not at all. In rev-vdW-DF2, 7 differences between them of over 0.2 eV (0.61 on average) were 25% off, and 100% had the right sign. So rev-vdW-DF2 missed our pass mark (0.2 eV and 25%, with differences under 50% off and 85% right in sign). Trends between faces are barely tested. No measured case had a halogen, a precursor or a large ligand, or was on Mo or a compound.", "In all 26 whole reactions that were checked against tabulated enthalpies (of metal halides, carbonyls and RuO₄), all four methods put the way from the gaseous precursor to the film too far uphill, by a mean 1.6 to 1.9 eV a molecule (47% to 57% of the mean size). Their spread doesn't show this error, and how it's shared among the steps is unknown.", "A random 75 early fragments were searched again, about three times as hard and from another seed. In rev-vdW-DF2 that found a state over 0.1 eV lower (3% of a mean formation energy) in 6 of them, by at most 0.8 eV. The larger ones among them had had about 50 to 65 starts on PET-MAD, where later ones have 112."], "adsorption_energy_eV": {"reaction": "Co(Me-amd)2(g) → Co(Me-amd)2*", "unpaired_electrons_in_the_gas": 1, "rev-vdW-DF2": -4.1, "r²SCAN+rVV10": -4.21, "optB88-vdW": -4.09, "RPBE": -1.79, "range": "2.42 eV, 68% of their mean size (0.12 eV without RPBE)", "signs": "agree"}, "formation_energy_eV": {"reaction": "Co(solid) + 8 CH4(g) + 4 NH3(g) → Co(Me-amd)2* + 13 H2(g)", "rev-vdW-DF2": 6.54, "r²SCAN+rVV10": 7.63, "optB88-vdW": 6.28, "RPBE": 10.46, "range": "4.18 eV, 54% of their mean size (1.35 eV without RPBE)", "signs": "agree"}, "desorption": {"about": "Whole, by detailed balance with an ideal gas, assuming that every collision sticks with no barrier, on 15 sites a nm². It may react sooner. The adsorbate's atoms vibrate harmonically on a rigid slab, with imaginary modes and those under 50 cm⁻¹ raised to that, which understates the entropy of what is loosely bound.", "°C": [200, 300, 400], "rev-vdW-DF2_zero_point_change_on_adsorbing_eV": 0.14, "free_energy_of_adsorption_at_10_Pa_eV": {"rev-vdW-DF2": [-2.17, -1.79, -1.41], "r²SCAN+rVV10": [-2.28, -1.9, -1.52], "optB88-vdW": [-2.16, -1.78, -1.4], "RPBE": [0.14, 0.52, 0.9]}, "log10_rate_constant_per_s": {"rev-vdW-DF2": [-19.4, -12.0, -6.9], "r²SCAN+rVV10": [-20.6, -13.0, -7.7], "optB88-vdW": [-19.3, -11.9, -6.8], "RPBE": [5.2, 8.3, 10.4], "range": [25.8, 21.3, 18.1], "range_without_RPBE": [1.3, 1.1, 0.9]}}, "in_rev-vdW-DF2": {"bonded": "Co to 2 Co and 4 Si; N to 1 Si (×2)", "bonds_to_the_slab_Å": {"Co1–Si(s)": [2.19, 2.48, 2.52, 2.52], "Co1–Co(s)": [2.57, 2.58], "N6–Si(s)": [1.83], "N21–Si(s)": [1.83]}, "own_bonds_Å": {"C2–N6": 1.46, "N6–C7": 1.35, "C7–C8": 1.5, "Co1–N12": 2.0, "C7–N12": 1.32, "N12–C13": 1.46, "C17–N21": 1.46, "N21–C22": 1.35, "C22–C23": 1.5, "Co1–N27": 2.01, "C22–N27": 1.32, "N27–C28": 1.46}, "bader_charge_e": -1.09, "bader_charges_e": {"Co1": 0.23, "C2": 0.33, "N6": -1.41, "C7": 1.03, "C8": 0.02, "N12": -1.1, "C13": 0.33, "C17": 0.33, "N21": -1.41, "C22": 1.03, "C23": 0.02, "N27": -1.1, "C28": 0.33}, "work_function_eV": {"clean": 5.15, "with_it": 3.52}, "d_band_centre_of_the_bonded_atoms_when_clean_eV": -1.25, "largest_move_of_a_slab_atom_Å": 0.28, "wavenumbers_cm-1": "50 60 63 90 95 97 101 115 120 129 148 186 192 204 211 220 224 231 237 255 259 268 284 293 342 364 375 378 398 528 530 549 555 631 642 815 818 964 969 998 998 1030 1032 1070 1075 1090 1091 1101 1104 1137 1140 1164 1165 1346 1347 1358 1363 1383 1389 1406 1410 1412 1419 1423 1432 1433 1440 1441 1444 1446 1452 1453 1464 1528 1539 2899 2904 2906 2907 2939 2941 2952 2955 2973 2974 2994 2994 3001 3003 3023 3035 3066 3067", "poses_and_their_eV_above_it_on_the_structures_mesh": [["Co to 2 Co and 4 Si; N to 1 Si (×2)", 0.0], ["Co to 1 Co and 1 Si; N to 1 Si (×2)", 0.86]], "structure_Å": "Co1 0.00 0.00 0.95; C2 -0.72 -3.91 2.65; H3 -0.33 -3.78 3.67; H4 -1.59 -4.59 2.66; H5 0.08 -4.39 2.06; N6 -1.02 -2.61 2.06; C7 -1.55 -1.61 2.80; C8 -2.41 -1.92 3.99; H9 -2.33 -2.97 4.29; H10 -2.18 -1.28 4.84; H11 -3.47 -1.74 3.72; N12 -1.36 -0.38 2.37; C13 -2.20 0.66 2.96; H14 -3.27 0.38 2.94; H15 -2.11 1.58 2.37; H16 -1.92 0.88 4.00; C17 3.74 -1.33 2.65; H18 3.44 -1.60 3.67; H19 4.76 -0.92 2.66; H20 3.76 -2.26 2.06; N21 2.77 -0.42 2.06; C22 2.17 0.55 2.79; C23 2.87 1.14 3.98; H24 2.19 1.27 4.83; H25 3.73 0.53 4.29; H26 3.26 2.13 3.70; N27 1.02 1.01 2.36; C28 0.54 2.26 2.94; H29 1.33 3.03 2.94; H30 -0.29 2.65 2.34; H31 0.19 2.13 3.98; Si(s) 0.18 -0.31 -1.50; Co(s) 1.29 1.52 -0.67; Co(s) -1.97 -0.36 -0.67; Si(s) -0.86 -2.27 0.26; Si(s) -0.96 1.66 -0.10; Si(s) 2.39 -0.39 0.26"}, "doubts": ["Some of these results are doubtful; see the notes after them."], "notes_on_the_results": {"doubts": ["Each method takes the free molecule at its own lowest spin, with 1 unpaired electron in rev-vdW-DF2, but 3 in r²SCAN+rVV10. On the surface they all began from rev-vdW-DF2's spin, so one that favours another may bind it too weakly, by up to several tenths of an eV."]}, "run_times": ["a search for a fragment's poses with the learned potential PET-MAD (175 atoms): 1,896 s on 16 vCPUs (AMD EPYC).", "relaxations with a learned potential, and not DFT (175 atoms): 38 s on one shared H100.", "rev-vdW-DF2 relaxation of a slab, 3 runs (144 to 175 atoms): 66 to 570 s each on 16 vCPUs (AMD EPYC).", "rev-vdW-DF2 single point on a slab, with a search for lower electronic states, 3 runs (144 to 175 atoms): 46 to 1,114 s each on 16 vCPUs (AMD EPYC).", "r²SCAN+rVV10 single point on a slab, with a search for lower electronic states, 2 runs (144 to 175 atoms): 276 to 345 s each on 16 vCPUs (AMD EPYC).", "optB88-vdW single point on a slab, with a search for lower electronic states, 2 runs (144 to 175 atoms): 118 to 173 s each on 16 vCPUs (AMD EPYC).", "RPBE single point on a slab, with a search for lower electronic states, 2 runs (144 to 175 atoms): 88 to 107 s each on 16 vCPUs (AMD EPYC).", "rev-vdW-DF2 force constants of an adsorbate by finite differences in the DFT code, 6 runs (175 atoms): 1,008 to 1,946 s each on 16 vCPUs (AMD EPYC)."]}